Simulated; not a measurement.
{"formula": "Rb2YUSe4", "space_group": "P2/m", "property": "band gap", "method": {"name": "HSE06, without phonons or spin–orbit coupling", "program": "dft", "known_error": "We have no test on such magnets, and in our tests on four magnetic dioxides of actinides HSE06 missed the measured gap by 0.3 eV on average."}, "notes": ["HSE06 with spin–orbit coupling isn't set up here for magnets.", "Spin–orbit coupling, which is left out, splits a partly filled f shell, and may change this gap markedly.", "Coordinates of k are in the reciprocal axes of the conventional cell.", "The remaining notes are on the crystal's structure and ground state.", "A partly filled 5f shell has several states in r²SCAN, and a calculation can end in one that is up to 0.1 eV per atom above the lowest, with another gap and another ranking of the magnetic orders.", "The ground state's moments on uranium are the spins alone, without the orbital moments that spin–orbit coupling brings. The real moments on uranium, and their order, may be quite different, or they may vanish.", "r²SCAN puts the filled 5f levels of uranium too high and the empty ones too low, so the real gap may be much wider than r²SCAN's.", "r²SCAN+rVV10 can choose the wrong magnetic order, or give one to a crystal that really has none."], "caution": "The crystal's structure or ground state is in some doubt; see the notes after the results.", "structure": {"cell": {"a": 7.4, "b": 4.268, "c": 8.27, "beta": 107.29}, "sites": [["Rb", "1a", 0, 0, 0], ["Rb", "1e", 0.5, 0.5, 0], ["Y", "1f", 0, 0.5, 0.5], ["U", "1g", 0.5, 0, 0.5], ["Se", "2m", 0.2271, 0, 0.6985], ["Se", "2n", 0.2595, 0.5, 0.2989]], "relaxed_in": "r²SCAN+rVV10", "starting_structure": "a calculated one from the Alexandria database"}, "values": {"band_gap_eV": 0.94, "gap_type": "direct", "valence_top_at": "Γ", "conduction_bottom_at": "Γ", "least_direct_gap_eV": 0.94, "band_gap_with_spin_orbit_eV": null}, "ground_state": {"method": "r²SCAN+rVV10", "program": "dft", "energy_above_hull_meV_per_atom": 4, "band_gap_eV": 0.18, "band_gap_with_spin_orbit_eV": 0.0, "magnetic_order": "ferromagnetic", "kind_of_order_is_decided_in_this_method": false}, "notes_on_the_results": {"notes": ["Both edges belong to the majority spin.", "The conduction bands are as low at the zone-boundary point k = (0.5, 0.5, −0.5), to within 0.01 eV.", "The remaining notes are on the crystal's structure and ground state.", "The magnetic order is undecided, since the states that were compared may fill their orbitals differently."]}, "run_times": {"this_property": ["HSE06 single point with band energies, 3 runs (8 atoms, 45 k-points, spin-polarised): from 9.7 min (bands at 9 k-points) to 15 min (bands at 7 k-points) on 16 vCPUs (Intel Xeon), summing to 38 min.", "PBEsol+U single point, 2 runs (8 atoms, 12 k-points, spin-polarised): 13 to 80 s each on 4 vCPUs (Intel Xeon).", "PBEsol+U search for the lowest filling of the orbitals (8 atoms, 12 k-points, spin-polarised, light settings): 95 s on 4 vCPUs (Intel Xeon).", "Together these used 10 vCPU-hours."]}}